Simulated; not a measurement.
{"formula": "CaNi2Ga2", "space_group": "P4/nmm", "property": "plasma frequency and Fermi velocity", "method": {"name": "r²SCAN", "program": "The DFT code and BoltzTraP2 26.3.1", "known_error": "In our tests on 28 metals, its plasma frequencies missed the measured ones by 13% in the median and were mostly too high, most of all in the magnets Fe and FeSn, at 1.7 and 2.6 times the measured."}, "notes": ["BoltzTraP2 interpolated the bands from 312 irreducible k-points. The sums over the Fermi surface are at 300 K, without spin–orbit coupling. The plasma frequency is Drude's, unscreened. All electrons are taken to have one mean free path λ, which isn't calculated. Correlations that make electrons heavier are left out."], "structure": {"origin_choice": 2, "cell": {"a": 4.153, "c": 9.519}, "sites": [["Ca", "2c", 0.25, 0.25, 0.2439], ["Ni", "2a", 0.75, 0.25, 0], ["Ni", "2c", 0.25, 0.25, 0.6289], ["Ga", "2b", 0.75, 0.25, 0.5], ["Ga", "2c", 0.25, 0.25, 0.8781]], "relaxed_in": "r²SCAN", "starting_structure": "a calculated one from the Alexandria database"}, "values": {"plasma_frequency_eV": 4.78, "rms_fermi_velocity_1e5_m_per_s": 4.94, "resistivity_times_mean_free_path_1e-16_ohm_m2": 11.3, "lowest_plasma_frequency_eV": 3.75, "highest_plasma_frequency_eV": 5.22, "resistivity_times_mean_free_path_along_best_axis_1e-16_ohm_m2": 9.3, "resistivity_times_mean_free_path_along_worst_axis_1e-16_ohm_m2": 20.0}, "ground_state": {"method": "r²SCAN", "program": "dft", "energy_above_hull_meV_per_atom": 50, "magnetic_order": "none"}, "notes_on_the_results": {"notes": ["The plasma frequency is 5.22 eV in the ab plane and 3.75 along c, with a root mean square of 4.78. On their own k-mesh, these sums have 0.59 states per eV and atom at the Fermi level.", "The resistivity times λ is 9.30 × 10⁻¹⁶ Ω m² in the ab plane and 20.0 along c, with a harmonic mean of 11.3."]}, "run_times": {"this_property": ["r²SCAN single point with band energies (10 atoms, 256 k-points, bands at 56 k-points): 20 s on 4 vCPUs (AMD EPYC).", "r²SCAN single point with band energies, 4 runs (10 atoms, 256 k-points): from 7 s (bands at 126 k-points) to 24 s (bands at 320 k-points) on 16 vCPUs (AMD EPYC), summing to 60 s.", "BoltzTraP2, band interpolation and Boltzmann transport, 3 runs (10 atoms, 10 bands): from 4 s (56 irreducible k-points) to 6 s (312 irreducible k-points) on 4 vCPUs (AMD EPYC), summing to 15 s.", "Together these used 18 vCPU-minutes."]}}